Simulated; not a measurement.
{"material": "amorphous SiO₂/largely crystalline HfO₂ with an oxide layer of 75% Dy and 25% Nb", "family": "dipole layers between amorphous silica and largely crystalline hafnia", "design": {"dopant": "Dy", "codopant": "Nb", "share": 25}, "added_cations_1e14_per_cm2": {"Dy": 5.44, "Nb": 1.81}, "method": "Learned potentials made this structure. NEP89 quenched the two films, and PET-MAD relaxed them, and then, with every mass set to 25 u, melted the middle of the stack at 5000 K, held it at 3200 K for 4.5 ps, cooled it to 1400 K in 9 ps and then to 100 K, and relaxed it. r²SCAN in our DFT code at 500 eV (PAW, Γ point, dipole correction) then relaxed it for up to 12 steps, towards 0.12 eV/Å. Atoms tagged 0 stayed where the potentials put them, and those tagged 2 moved as one body. The undoped stacks' and crystalline oxides' values were calculated beforehand in our DFT code, with the same PAW files. A threshold shift is the vacuum step of a blank, which is the same stack with a layer of HfO₂, less this stack's. The learned potential is poor for open 4f shells, so it melted Y in place of Dy, and only the DFT relaxation tells the two apart. There Dy is trivalent, with its 4f electrons held in the core, so their levels are left out of the gap.", "check_against_measurements": "This method missed its check: for six elements, differences between mean shifts were 0.32 V off, where 0.25 was allowed and predicting no change gives 0.44. That supports a large change's direction, and not its size. The other quantities are unchecked. Measured with Dy alone, in other stacks: about −0.25 V from a 1 nm cap, of which an unknown share reached the interface (Van Elshocht et al., Journal of Vacuum Science and Technology B 27, 209, 2009). No measured shift was compared for Nb.", "limits": "There is no silicon channel, gate metal or fixed charge, and the layer was put at the interface by hand. The potentials have no explicit long-range electrostatics. PET-MAD's energies favour large dipoles more than r²SCAN's do, so it probably exaggerates differences between layers. The slab's free faces can set its gap. The melt's height is fixed by an assumed volume for each oxide, which the added thickness mostly repeats.", "note": "This is one small glass. Its step scatters from glass to glass by 0.6 to 1.2 V, depending on the layer, so only the mean of many is a prediction. A state's shares are as our DFT code divides it among the atoms, and another division would give other shares.", "caution": "Some of these results are doubtful; see the notes after them.", "zero_of_the_shifts": "The blank only adds HfO₂ to HfO₂, which should shift nothing, yet its vacuum step lies 0.26 ± 0.05 V from that of the stack with no layer, for an unknown cause. So the zero of these shifts is unsure by about that much, and those from the blank were mostly more negative than the measured ones.", "threshold_shift_of_all_cells_V": {"mean": -0.32, "standard_error": 0.066, "cells": 128, "mean_from_the_stack_with_no_layer": -0.056}, "r2SCAN": {"vacuum_step_hafnia_less_silica_eV": -1.089, "slab_gap_eV": 3.561, "highest_filled_state_shares": {"O": 0.94, "Si": 0.0, "Hf": 0.03, "Dy": 0.03, "Nb": 0.01}, "lowest_empty_state_shares": {"O": 0.31, "Si": 0.03, "Hf": 0.0, "Dy": 0.01, "Nb": 0.65}, "threshold_shift_V": -0.91, "largest_force_left_eV_per_angstrom": 0.067, "dopants": {"Dy": {"effective_coordination_number": 4.68, "oxygen_bond_angstrom": 2.232, "share_of_its_oxygens_on_Si": 0.29, "share_of_its_oxygens_on_Hf": 0.54}, "Nb": {"effective_coordination_number": 4.91, "oxygen_bond_angstrom": 1.936, "share_of_its_oxygens_on_Si": 0.55, "share_of_its_oxygens_on_Hf": 0.18}}, "Si_O_Si_bridges": 43, "oxygens_on_one_Si": 10, "O_O_bonds": 0}, "HSE06_on_that_structure": {"vacuum_step_hafnia_less_silica_eV": -1.222, "slab_gap_eV": 4.681}, "structure_from_the_learned_potentials": {"cell_angstrom": [10.5, 10.5, 29.0], "elements": "O O O O Si O O Si O O O Si O O Si O O Si O O O O O O O O O O Si O Si O Si O O Si O Si O O O O Si O Si O O Si O O Si Si Si O O Si O O O O O Si Si O Si Si O Si Si Si O O O O O O O O O O O Hf Hf O Hf Hf O O O O O O O O O O O O O Hf O Hf O Hf O O O Hf O O O O Hf O O O O O Hf O Hf O Hf Hf Hf Hf Hf Hf Hf Hf O O O Hf Hf O O Hf O O O Hf O Hf Dy O O Dy O O Nb O O O O O Dy Dy O O O Nb O Dy O Dy", "tags": "1011110101001111001100110100100110001000100101010101011100000001010010011121111122212121112221212222221212111222111122121121111121221222222211121111111111111111111111", "positions_angstrom": [[1.23, 1.712, 9.917], [8.316, 8.392, 5.264], [5.465, 6.35, 11.839], [2.566, 8.78, 13.659], [1.385, 1.594, 11.545], [8.67, 3.996, 11.906], [6.318, 6.711, 5.085], [4.291, 2.242, 11.449], [1.421, 1.264, 5.339], [6.331, 0.438, 9.979], [6.534, 1.057, 5.764], [5.37, 5.598, 5.777], [4.0, 9.566, 9.997], [4.899, 3.724, 11.512], [7.701, 10.494, 10.638], [0.068, 2.448, 11.994], [9.181, 1.003, 5.405], [1.27, 0.757, 8.636], [1.357, 0.102, 12.087], [6.964, 1.206, 14.191], [0.269, 9.429, 5.54], [5.67, 9.144, 5.572], [8.357, 6.514, 12.655], [3.148, 7.572, 8.542], [2.613, 5.385, 7.38], [2.504, 3.976, 16.543], [7.86, 4.992, 7.941], [8.038, 2.604, 7.122], [4.414, 5.301, 11.272], [3.978, 0.631, 5.54], [2.709, 4.539, 5.996], [9.071, 5.967, 10.066], [2.677, 8.648, 9.671], [3.137, 3.019, 6.293], [5.168, 0.045, 7.837], [8.206, 8.943, 8.164], [8.603, 1.355, 10.748], [0.126, 0.5, 5.922], [1.202, 4.577, 5.403], [2.591, 0.856, 7.709], [2.744, 2.355, 12.088], [9.595, 8.329, 7.585], [6.825, 8.054, 5.846], [4.174, 5.389, 9.632], [2.78, 1.459, 6.208], [4.152, 1.669, 9.933], [8.992, 4.563, 5.602], [9.19, 5.626, 11.679], [10.44, 6.802, 5.611], [5.113, 1.194, 12.367], [10.389, 5.257, 6.084], [1.163, 9.585, 13.382], [3.793, 6.082, 8.221], [6.426, 6.91, 15.375], [9.545, 3.501, 9.526], [6.176, 0.237, 13.154], [3.939, 5.173, 5.108], [8.042, 10.459, 7.598], [7.034, 8.044, 7.475], [0.086, 0.824, 7.535], [4.993, 6.322, 7.177], [9.786, 8.22, 5.97], [7.77, 4.099, 6.592], [8.268, 9.214, 9.78], [9.235, 4.966, 8.811], [4.851, 0.286, 9.388], [6.305, 4.276, 5.933], [5.329, 0.082, 6.214], [9.323, 2.798, 10.957], [7.97, 1.132, 6.487], [10.423, 5.112, 7.719], [5.332, 0.243, 16.156], [7.181, 3.456, 19.72], [9.779, 3.631, 20.316], [5.817, 7.109, 23.861], [2.396, 8.596, 19.199], [4.66, 3.749, 20.174], [6.918, 2.018, 17.642], [2.201, 5.734, 18.766], [9.485, 6.836, 16.159], [8.58, 1.857, 22.098], [1.86, 8.854, 23.487], [4.446, 0.106, 22.388], [0.286, 8.288, 12.865], [9.694, 3.607, 22.388], [6.03, 5.225, 19.709], [5.858, 5.352, 21.905], [7.848, 4.006, 15.965], [9.909, 0.076, 20.348], [1.735, 3.348, 19.552], [8.259, 7.103, 23.913], [3.007, 0.105, 23.912], [3.331, 5.356, 22.099], [7.452, 7.776, 19.096], [0.566, 7.107, 23.859], [10.126, 9.007, 17.914], [5.817, 3.605, 23.863], [0.609, 8.853, 21.902], [3.008, 3.605, 23.915], [1.859, 5.355, 23.487], [8.258, 0.104, 23.911], [7.112, 8.854, 23.488], [0.406, 3.89, 14.806], [1.86, 1.853, 23.487], [9.827, 2.037, 18.091], [0.608, 5.356, 21.901], [7.266, 5.354, 18.07], [3.6, 7.173, 18.375], [10.269, 7.092, 20.158], [3.33, 1.856, 22.099], [8.582, 8.854, 22.098], [8.579, 5.356, 22.097], [6.161, 5.183, 16.194], [4.874, 4.35, 14.999], [4.764, 5.278, 17.996], [7.033, 0.197, 19.636], [8.258, 3.606, 23.915], [5.858, 1.847, 21.905], [3.258, 3.773, 18.321], [0.607, 1.846, 21.903], [3.377, 10.497, 18.415], [4.891, 7.012, 20.156], [7.11, 1.853, 23.489], [0.506, 8.97, 19.727], [6.084, 8.996, 19.796], [0.517, 5.189, 19.74], [0.304, 1.872, 19.789], [8.413, 3.572, 18.0], [4.445, 3.606, 22.391], [5.909, 1.816, 19.642], [3.008, 7.105, 23.913], [5.858, 8.853, 21.905], [4.536, 0.126, 20.269], [9.696, 0.106, 22.386], [7.11, 5.355, 23.489], [3.33, 8.855, 22.098], [0.567, 3.607, 23.857], [4.446, 7.107, 22.388], [5.818, 0.106, 23.861], [0.566, 0.105, 23.859], [2.552, 10.318, 16.629], [8.503, 7.931, 17.364], [1.885, 6.152, 14.324], [9.696, 7.106, 22.386], [3.918, 9.086, 15.417], [1.486, 9.701, 9.21], [7.32, 10.017, 12.151], [2.872, 4.181, 14.282], [7.809, 9.58, 16.522], [4.188, 1.907, 18.356], [7.082, 0.77, 16.174], [10.056, 4.857, 18.029], [5.516, 9.403, 13.765], [3.321, 7.309, 16.492], [8.988, 1.415, 15.732], [3.058, 5.411, 12.187], [6.589, 7.453, 13.253], [0.689, 5.548, 16.189], [2.279, 7.789, 10.981], [0.548, 10.393, 14.592], [1.502, 0.465, 18.972], [1.63, 6.923, 12.614], [0.287, 5.714, 12.001], [0.253, 0.347, 16.659], [4.798, 8.941, 18.193], [9.071, 3.036, 14.373]]}, "structure_after_r2SCAN": {"cell_angstrom": [10.5, 10.5, 29.0], "elements": "O O O O Si O O Si O O O Si O O Si O O Si O O O O O O O O O O Si O Si O Si O O Si O Si O O O O Si O Si O O Si O O Si Si Si O O Si O O O O O Si Si O Si Si O Si Si Si O O O O O O O O O O O Hf Hf O Hf Hf O O O O O O O O O O O O O Hf O Hf O Hf O O O Hf O O O O Hf O O O O O Hf O Hf O Hf Hf Hf Hf Hf Hf Hf Hf O O O Hf Hf O O Hf O O O Hf O Hf Dy O O Dy O O Nb O O O O O Dy Dy O O O Nb O Dy O Dy", "tags": "1011110101001111001100110100100110001000100101010101011100000001010010011121111122212121112221212222221212111222111122121121111121221222222211121111111111111111111111", "positions_angstrom": [[1.181, 1.767, 9.864], [8.316, 8.392, 5.264], [5.35, 6.427, 11.8], [2.288, 8.818, 13.549], [1.313, 1.674, 11.486], [8.574, 4.029, 11.854], [6.318, 6.711, 5.085], [4.206, 2.311, 11.356], [1.421, 1.264, 5.339], [6.331, 0.578, 9.93], [6.534, 1.057, 5.764], [5.37, 5.598, 5.777], [4.017, 9.643, 9.986], [4.863, 3.763, 11.508], [7.647, 10.516, 10.615], [0.027, 2.546, 11.959], [9.181, 1.003, 5.405], [1.27, 0.757, 8.636], [1.274, 0.183, 11.996], [6.76, 1.283, 13.975], [0.269, 9.429, 5.54], [5.67, 9.144, 5.572], [8.233, 6.505, 12.614], [3.197, 7.604, 8.507], [2.613, 5.385, 7.38], [2.415, 4.164, 16.301], [7.86, 4.992, 7.941], [8.038, 2.604, 7.122], [4.343, 5.328, 11.24], [3.978, 0.631, 5.54], [2.709, 4.539, 5.996], [9.017, 5.998, 10.026], [2.729, 8.692, 9.622], [3.137, 3.019, 6.293], [5.168, 0.045, 7.837], [8.206, 8.943, 8.164], [8.587, 1.345, 10.804], [0.126, 0.5, 5.922], [1.202, 4.577, 5.403], [2.591, 0.856, 7.709], [2.668, 2.443, 11.998], [9.595, 8.329, 7.585], [6.825, 8.054, 5.846], [4.179, 5.368, 9.6], [2.78, 1.459, 6.208], [4.116, 1.775, 9.822], [8.992, 4.563, 5.602], [9.114, 5.663, 11.633], [10.44, 6.802, 5.611], [4.917, 1.152, 12.212], [10.389, 5.257, 6.084], [0.895, 9.607, 13.19], [3.793, 6.082, 8.221], [6.483, 7.165, 15.396], [9.501, 3.498, 9.514], [5.984, 0.246, 13.028], [3.939, 5.173, 5.108], [8.042, 10.459, 7.598], [7.034, 8.044, 7.475], [0.086, 0.824, 7.535], [4.993, 6.322, 7.177], [9.786, 8.22, 5.97], [7.77, 4.099, 6.592], [8.22, 9.231, 9.776], [9.235, 4.966, 8.811], [4.842, 0.374, 9.363], [6.305, 4.276, 5.933], [5.329, 0.082, 6.214], [9.256, 2.819, 10.947], [7.97, 1.132, 6.487], [10.423, 5.112, 7.719], [5.079, 0.527, 15.889], [6.884, 3.738, 19.429], [9.471, 3.862, 19.95], [5.544, 7.353, 23.52], [2.074, 8.834, 18.881], [4.398, 4.029, 19.857], [6.66, 2.292, 17.375], [1.914, 5.952, 18.427], [9.418, 7.065, 15.862], [8.306, 2.102, 21.758], [1.586, 9.099, 23.147], [4.173, 0.35, 22.047], [0.117, 8.33, 12.519], [9.42, 3.852, 22.047], [5.82, 5.529, 19.407], [5.585, 5.596, 21.564], [7.619, 4.219, 15.748], [9.625, 0.32, 20.009], [1.468, 3.58, 19.273], [7.986, 7.348, 23.573], [2.734, 0.35, 23.571], [3.058, 5.6, 21.759], [7.133, 8.005, 18.792], [0.293, 7.352, 23.519], [9.747, 9.148, 17.608], [5.544, 3.849, 23.522], [0.336, 9.098, 21.562], [2.734, 3.849, 23.574], [1.586, 5.599, 23.146], [7.985, 0.349, 23.571], [6.838, 9.098, 23.148], [0.289, 4.126, 14.695], [1.587, 2.097, 23.147], [9.544, 2.253, 17.79], [0.335, 5.6, 21.56], [7.134, 5.675, 17.808], [3.287, 7.419, 18.119], [9.961, 7.302, 19.843], [3.057, 2.101, 21.758], [8.308, 9.099, 21.758], [8.306, 5.601, 21.757], [5.954, 5.365, 15.988], [4.71, 4.731, 14.668], [4.571, 5.536, 17.708], [6.738, 0.432, 19.291], [7.985, 3.851, 23.574], [5.584, 2.092, 21.565], [3.042, 4.008, 18.115], [0.334, 2.091, 21.563], [3.071, 10.743, 18.096], [4.589, 7.273, 19.846], [6.837, 2.098, 23.149], [0.146, 9.179, 19.364], [5.785, 9.236, 19.446], [0.237, 5.418, 19.421], [0.048, 2.094, 19.459], [8.203, 3.803, 17.795], [4.172, 3.851, 22.051], [5.642, 2.062, 19.308], [2.734, 7.349, 23.572], [5.585, 9.097, 21.564], [4.246, 0.352, 19.918], [9.423, 0.35, 22.045], [6.837, 5.599, 23.149], [3.057, 9.1, 21.757], [0.294, 3.852, 23.516], [4.172, 7.352, 22.048], [5.544, 0.351, 23.52], [0.293, 0.35, 23.519], [2.287, 10.564, 16.286], [8.094, 7.919, 16.93], [1.846, 6.249, 14.137], [9.423, 7.35, 22.045], [3.679, 9.262, 15.252], [1.501, 9.713, 9.201], [7.147, 9.971, 12.074], [2.67, 4.234, 14.083], [7.532, 9.742, 16.253], [3.908, 2.14, 18.069], [6.86, 0.951, 15.953], [9.843, 5.08, 17.7], [5.306, 9.427, 13.648], [2.883, 7.491, 16.25], [8.744, 1.615, 15.467], [2.924, 5.405, 12.027], [6.5, 7.555, 13.149], [0.691, 5.862, 16.039], [2.354, 7.821, 10.916], [0.149, 10.353, 14.356], [1.178, 0.682, 18.574], [1.545, 7.004, 12.464], [0.201, 5.723, 11.942], [-0.091, 0.438, 16.396], [4.475, 9.161, 17.805], [8.945, 3.333, 14.237]]}, "notes_on_the_results": {"known_limit": "Where our DFT code holds a lanthanide's 4f shell in the core, it uses pslibrary's PAW files with an added f projector. That projector was set by agreement with VASP, so a repeat in VASP isn't wholly independent. "}, "run_times": ["melt and quench of 2 cells with the learned potential PET-MAD, 64 runs (166 atoms): 2,020 to 5,031 s each on 4 vCPUs (AMD EPYC, Intel Xeon).", "r²SCAN relaxation in our DFT code, 128 runs (166 atoms): 117 to 952 s each on 16 vCPUs (AMD EPYC, Intel Xeon).", "HSE06 single point in our DFT code, 4 runs (166 atoms): 514 to 1,185 s each on 16 vCPUs (AMD EPYC, Intel Xeon)."]}